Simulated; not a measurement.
{"formula": "TiTaMo2", "space_group": "Fm-3m", "property": "optical response and colour of a metal", "method": {"name": "r²SCAN", "program": "dft", "known_error": "In our tests on 21 metals, its reflectance near 633 nm missed the measured one by 4 percentage points in the median, but by 19 to 28 in copper, TiN and AuAl₂, and in an earlier test by 38 in VN."}, "notes": ["The spectrum is that of independent particles, without local fields or spin–orbit coupling. The free electrons' damping isn't calculated, but taken as 0.1 eV. The transitions between bands are smeared by 0.1 eV, and their lifetimes, which would smooth peaks and dips, are left out.", "A reflectance is a flat surface's at normal incidence, and the colour is that of its mirror reflection in daylight. They and ε are means over polarisations. The film is free-standing and has that mean ε, and the sunlight is AM1.5G. The sphere is far smaller than the wavelength, and a value for a range is a mean over photon energy.", "The lowest plasmon is taken as the first energy at which ε₁ rises through zero with an ε₂ under 2, or under 5 if that zero is sharp. The strongest peak of energy loss can lie far higher. Over 8 eV ε₁ often grazes zero, so the plasmon can be many eV wide, and another zero could have counted. Its energy hasn't been tested against measurement."], "structure": {"cell": {"a": 6.374}, "sites": [["Ti", "4a", 0, 0, 0], ["Ta", "4b", 0.5, 0.5, 0.5], ["Mo", "8c", 0.25, 0.25, 0.25]], "relaxed_in": "r²SCAN", "starting_structure": "a calculated one from the Alexandria database"}, "values": {"unscreened_plasma_energy_of_free_electrons_eV": 7.84, "lowest_plasmon_eV": 10.98, "interband_onset_eV": null, "reflectance_percent": {"450 nm": 51, "550 nm": 50, "633 nm": 52, "650 nm": 53}, "permittivity_at_633_nm": {"ε1": -1.8, "ε2": 16}, "interband_ε2": {"0.5 eV": 62, "0.75 eV": 37, "1 eV": 22, "1.25 eV": 28, "1.5 eV": 16, "2 eV": 15, "3 eV": 19, "5 eV": 18}, "plasmonic_quality_−ε1/ε2_at_633_nm": 0.11, "colour_CIELAB": {"L*": 76, "a*": 1, "b*": -1, "C*": 2}, "sunlight_absorbed_by_an_opaque_piece_percent": 33, "daylight_through_a_10_nm_film_percent": 25, "absorption_of_a_small_sphere_in_water_um2_per_um3": {"400 to 700 nm": 13, "700 to 1350 nm": 4.2}, "mean_interband_ε2_from_800_to_2500_nm": 31}, "ground_state": {"method": "r²SCAN", "program": "dft", "energy_above_hull_meV_per_atom": 56, "magnetic_order": "none"}, "notes_on_the_results": {"notes": ["The mean ε₁ first rises through zero at 2.09 eV, but with an ε₂ of 17 that is too damped to count as a plasmon. The lowest zero that is sharp, or has little loss, is the plasmon at 10.98 eV.", "Up to 8 eV, the mean ε₂ of the transitions between bands has a local peak of 23 at 4.7 eV. It is already over 1 at 0.3 eV, the lowest energy that is looked at, so no onset is given. A clear window, in which it stays under 1 just above the plasmon, is looked for only where the plasmon lies under 5 eV.", "The absorption of a small sphere of it in water has no strong, clear peak between 0.5 and 5 eV. The sphere's plasmon needs ε₁ near −3.5 and a small ε₂."]}, "run_times": {"this_property": ["r²SCAN single point with independent-particle optics (4 atoms, 1,024 k-points, 69 bands, k·p interpolation between the k-points): 25 s on 4 vCPUs (AMD EPYC)."]}}